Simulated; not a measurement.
{"formula": "GeI2", "space_group": "P-3m1", "property": "the gap, split-off energies, and Rashba and valley splittings of an insulator", "method": {"name": "a study of the band edges with spin–orbit coupling, starting from the crystal as relaxed in r²SCAN+rVV10", "program": "dft", "settings": {"functional": "r2SCAN"}, "run_in": "r²SCAN with spin–orbit coupling", "as_run": ["The DFT code calculated the crystal again in r²SCAN with spin–orbit coupling, self-consistently and with no atom moved."], "in_general": "The DFT code finds the band edges self-consistently with spin–orbit coupling, on the ground state's structure. A Rashba or other linear coefficient is half the slope at which the spins' branches part, from where time reversal joins them. In r²SCAN, split-off energies lie typically 5% under the measurements in Carrier and Wei (arXiv:cond-mat/0403409). One giant Rashba splitting matches Sakano's photoemission (arXiv:1205.3005). The gaps are too narrow. The DFT code gives the levels and spins. Our own scripts take their differences and slopes, and take the crystal field out of a split-off energy by Hopfield's model."}, "notes": ["The DFT code calculated the crystal again in r²SCAN with spin–orbit coupling, self-consistently and with no atom moved.", "The crystal has an inversion, which with time reversal keeps every level twofold, so no band's spins are split."], "structure": {"cell": {"a": 4.223, "c": 6.895}, "sites": [["Ge", "1a", 0, 0, 0], ["I", "2d", "1/3", "2/3", 0.2534]], "relaxed_in": "r²SCAN+rVV10", "starting_structure": "a calculated one from the Materials Cloud three-dimensional crystals database, as copied in the data set Massive Atomic Diversity"}, "values": {"band_gap_with_spin–orbit_coupling_in_r²SCAN_in_eV": 2.08, "split-off_energy_of_the_valence_edge_in_r²SCAN_in_eV": null, "spin_splitting_at_the_valence_edge_in_r²SCAN_in_meV": 0, "linear_coefficient_of_the_valence_edge's_spin_splitting_in_r²SCAN_in_eV_Å": 0, "share_of_Rashba's_pattern_in_the_valence_edge's_spins_in_r²SCAN_in_%": 0, "share_of_the_valence_edge's_spins_on_one_axis_in_r²SCAN_in_%": null, "overall_share_of_the_valence_edge's_spins_on_one_axis_in_r²SCAN_in_%": null, "split-off_energy_of_the_conduction_edge_in_r²SCAN_in_eV": null, "spin_splitting_at_the_conduction_edge_in_r²SCAN_in_meV": 0, "linear_coefficient_of_the_conduction_edge's_spin_splitting_in_r²SCAN_in_eV_Å": 0, "share_of_Rashba's_pattern_in_the_conduction_edge's_spins_in_r²SCAN_in_%": 0, "share_of_the_conduction_edge's_spins_on_one_axis_in_r²SCAN_in_%": null, "overall_share_of_the_conduction_edge's_spins_on_one_axis_in_r²SCAN_in_%": null, "valley_splitting_of_the_valence_edge_in_r²SCAN_in_meV": 0}, "notes_on_the_results": {"notes": ["Band gap with the coupling: 2.08 eV, direct, at A, against 2.22 eV without it.", "Without the coupling, neither edge is a threefold level that lies clear of the other bands, so no split-off energy is given."]}, "run_times": {"this_calculation": ["r²SCAN single point, 2 runs (3 atoms): 5 s (144 k-points) and 5 s (450 k-points) on 4 vCPUs (AMD EPYC).", "r²SCAN single point with band energies, 4 runs (3 atoms, 144 k-points): from 4 s (bands at 70 k-points) to 5 s (bands at 15 k-points) on 4 vCPUs (AMD EPYC), summing to 17 s.", "r²SCAN+SOC single point with band energies (3 atoms, 144 k-points, with a search for the band edges over many further k-points): 5 s on 4 vCPUs (AMD EPYC).", "Together these used 2.1 vCPU-minutes."]}}